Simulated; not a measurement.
{"formula": "Ti4GaSn", "space_group": "P-6m2", "property": "relaxed structure and formation energy", "method": {"name": "r²SCAN", "program": "dft", "known_error": "On alloys and other crystals with few anions or none in our tests, it missed measured formation enthalpies by 0.05 eV per atom and volumes by 1.5% on average. Its competing phases and elements may have used any of our builds. Put on one zero, their energies agreed within 0.13 meV per atom in nine of ten, but about one magnetic run in fifty ended in another state."}, "notes": ["A learned potential took the relaxation's first steps, and DFT finished it. No distortion of lower symmetry was looked for, except any that an order of spins or orbitals brings, so the crystal may be unstable against one.", "The values with spin–orbit coupling rest on a further run, with no atom moved and the spins started along c. All the others leave it out.", "The hull is built from a list of measured and predicted phases of these elements, in the same method. Most of those were relaxed by a learned potential and then loosely by DFT, which in a few left the potential's cell as it was.", "In our tests the cohesive energies of 22 transition metals missed by 0.4 eV per atom on average, and a compound carries its elements' errors in proportion.", "The states at the Fermi level are averaged over about 0.1 eV.", "A label such as Ti1 counts that element's sites, in the structure's order.", "The formation energy is relative to ω-Ti (lower in r²SCAN than its usual form), α-Ga and grey Sn.", "Our list of phases has no other structure of this formula, so none was compared.", "r²SCAN puts grey tin, the reference for Sn, about 0.1 eV per atom too far below white tin, the metal (against the real difference in Mehl et al., arXiv:2010.07168). So a metal's formation energy can be about 0.1 eV too high for each Sn atom, as our fit to measured intermetallics also finds, with a wide scatter. That changes its energy above the hull only where elemental Sn is a competing phase."], "caution": "Some of these results are doubtful; see the notes after them.", "structure": {"cell": {"a": 4.631, "c": 5.549}, "sites": [["Ti", "1a", 0, 0, 0], ["Ti", "1d", "1/3", "2/3", 0.5], ["Ti", "2i", "2/3", "1/3", 0.2503], ["Ga", "1b", 0, 0, 0.5], ["Sn", "1c", "1/3", "2/3", 0]], "relaxed_in": "r²SCAN", "before_relaxation": {"source": "a calculated one from the Open Quantum Materials Database", "space_group": "P-6m2", "cell": {"a": 4.64, "c": 5.54}, "sites": [["Ti", "1a", 0, 0, 0], ["Ti", "1d", "1/3", "2/3", 0.5], ["Ti", "2i", "2/3", "1/3", 0.2536], ["Ga", "1b", 0, 0, 0.5], ["Sn", "1c", "1/3", "2/3", 0]]}}, "values": {"formation_energy_eV_per_atom": -0.396, "energy_above_hull_meV_per_atom": 41, "cohesive_energy_eV_per_atom": 4.54, "band_gap_eV": 0.0, "states_at_fermi_level_per_eV_per_atom": 0.61, "unenhanced_sommerfeld_coefficient_mJ_per_K2_per_mol_of_atoms": 1.43, "density_g_per_cm3": 6.12, "volume_Å3_per_atom": 17.18, "magnetic_order": "ferrimagnetic", "kind_of_order_is_decided_in_this_method": true, "net_moment_μB_per_formula_unit": 0.86, "formation_energy_with_spin_orbit_eV_per_atom": -0.396, "band_gap_with_spin_orbit_eV": 0.0, "states_at_fermi_level_with_spin_orbit_per_eV_per_atom": 0.61, "dimensions_of_bonding": 3, "is_polar": false, "nearest_neighbours_Å": {"Ti–Ga": 2.67, "Ti–Sn": 2.67, "Ti–Ti": 2.77}, "neighbours": {"Ti1": "3 Sn at 2.67 Å, 2 Ga at 2.77 Å and 6 Ti at 3.01 Å", "Ti2": "3 Ga at 2.67 Å, 2 Sn at 2.77 Å and 6 Ti at 3.01 Å", "Ti3": "8 Ti (1 at 2.77, 1 at 2.78 and 6 at 3.01 Å), 3 Ga at 3.01 Å and 3 Sn at 3.01 Å", "Ga": "11 Ti (3 at 2.67, 2 at 2.77 and 6 at 3.01 Å)", "Sn": "11 Ti (3 at 2.67, 2 at 2.77 and 6 at 3.01 Å)"}, "shortest_distances_of_other_pairs_Å": {"Ga–Sn": 3.85}, "lowest_mixture_of_other_formulas": [{"formula": "Ti5Ga3", "space_group": "I4/mcm", "share_of_atoms": 0.333, "formation_energy_eV_per_atom": -0.507, "structure_is_from": "the Materials Project"}, {"formula": "Ti5GaSn2", "space_group": "I4/mcm", "share_of_atoms": 0.333, "formation_energy_eV_per_atom": -0.458, "structure_is_by_analogy": true}, {"formula": "Ti3Sn", "space_group": "Pm-3n", "share_of_atoms": 0.333, "formation_energy_eV_per_atom": -0.344, "structure_is_by_analogy": true}], "energy_above_that_mixture_meV_per_atom": 41}, "notes_on_the_results": {"notes": ["The relaxed crystal is itself among the listed phases, one from OQMD.", "DFT often gives a metal weak moments that the real one lacks, so this one's may not be real."]}, "run_times": {"relaxation_and_ground_state": ["The learned potential PET-MAD, first guess at the structure, which DFT may not use (6 atoms): 14 s on 4 vCPUs (Intel Xeon).", "r²SCAN single point, 3 runs (6 atoms, spin-polarised): from 26 s (100 k-points) to 42 s (448 k-points, light settings) on 4 vCPUs (AMD EPYC), summing to 1.7 min.", "r²SCAN relaxation, 2 runs (spin-polarised, 5 steps): 13 s (6 atoms, 448 k-points) and 20 s (12 atoms, 180 k-points) on 16 vCPUs (AMD EPYC).", "r²SCAN single point, 9 runs: from 8 s (6 atoms, 448 k-points, light settings) to 36 s (6 atoms, 972 k-points, spin-polarised) on 4 vCPUs (AMD EPYC), summing to 3.3 min.", "r²SCAN single point, 5 runs (12 atoms, spin-polarised): from 10 s (224 k-points, light settings) to 22 s (486 k-points) on 16 vCPUs (AMD EPYC), summing to 69 s.", "r²SCAN single point with band energies (6 atoms, 972 k-points, bands at 176 k-points, spin-polarised): 15 s on 16 vCPUs (AMD EPYC).", "r²SCAN single point with density of states (6 atoms, 294 k-points, 2,352-point k-mesh for the density of states, spin-polarised): 24 s on 4 vCPUs (AMD EPYC).", "r²SCAN+SOC single point with density of states (6 atoms, 294 k-points, 2,352-point k-mesh for the density of states): 26 s on 16 vCPUs (AMD EPYC).", "Together these used 61 vCPU-minutes."]}}